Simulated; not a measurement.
{"property": "core-level binding energies and their shifts (XPS)", "surface": "dried amorphous SiO₂, with strained, exposed Si and 1.4 free OH per nm²", "species": "HfI4 (hafnium tetraiodide), after a reaction on the surface. Its Hf is bonded to 1 O of the surface; 1 of its I is bonded to 1 Si of the surface. It has gone into one of the slab's bonds. Within the slab 1 Si–O bond opened.", "series": ["Core levels of the products of the adsorption of compounds of Hf on dried amorphous SiO₂, with strained, exposed Si and 1.4 free OH per nm², changing the ligands", "Core levels of the products of the adsorption of HfI4 on amorphous SiO₂, changing how the surface is ended"], "slab": "The slab was cut from a glass that the learned potential PET-MAD-S 1.6 quenched from the melt, and that r²SCAN+rVV10 relaxed to zero stress. Its lower part is held, and the cut bonds there are capped with H or OH. That potential chose which silanols to condense, and annealed the top, and r²SCAN+rVV10 then chose among several forms. Here its cell has 58 O, 29 Si, 8 H, Hf and 4 I in all, on 1.45 nm², which makes 0.69 of the added species per nm². This is one patch of 1.5 nm² of one glass, whose sites differ from each other and from other patches'. It has strained small rings, and hollows about 5 Å deep. Its two silanols are a vicinal pair, with no hydrogen bond. One top Si is strongly flattened, and may be unusually reactive. The clean face is metastable, as a rearranged form of a slab of 95 atoms lies about 2.4 eV lower in r²SCAN+rVV10.", "definition": "A binding energy is the energy that takes one electron out of that atom's core shell, with the other electrons relaxed and the nuclei held, as in the main line of an X-ray photoelectron spectrum (XPS). It counts from the clean face's vacuum level, with the substrate's own lines held where they are on the clean face, as spectra are aligned in practice. A measured spectrum counts from the sample's Fermi level, and so lies several eV lower, so it's the distances between the lines here, the substrate's included, that compare with one. A shift is this line less the other, so that a positive one is a higher binding energy. Its initial-state part is the change in the depth of the shell's Kohn–Sham level without a hole, and its final-state part is the rest, which is negative where the hole is better screened. Satellites, multiplets and vibrations are left out.", "method": "Plane-wave PAW DFT in VASP 6.6.1, in r²SCAN, HSE06 and PBEsol, all on that one structure, with a cutoff of 450 eV, real-space projectors, Gaussian smearing of 0.05 eV, the Γ point, and the Coulomb kernel cut off across the vacuum. The PAW files are O, Si_GW, H, Hf_sv_GW and I. Each energy is the difference of two self-consistent total energies, with and without the hole (ΔSCF). The hole is spherical and has no spin, and the rest of the core is frozen. The runs have no spin. The electron leaves the slab. Our own classical correction turns the thin slab, with a hole in every cell, into a thick solid with one hole. It treats the hole as a charge in a layered dielectric (after Komsa and Pasquarello, Phys. Rev. Lett. 110, 095505, 2013), whose permittivity is the slab's own answer to a field in r²SCAN. With a hole the bands' fillings are held, with few or no empty bands, so VASP's warnings of too few bands and of their order are expected. The energy is minimised until a step gains under 3 meV, or for at most 16 steps (twice, if those still gain over 30), in PBEsol from the ground state's orbitals, and then in each other functional from the last one's. That aims at the state which grows out of the ground state, though where the hole pulls an empty level down, electrons can drift into it. Charges are Bader's, from critic2, and count the hole's own. They're only a rough guide to a shift, since a hole makes its atom's basin swell, and the border between two atoms of one element moves easily. So a species' gain of Bader electrons overstates what the hole draws from the slab, most of all where its atom is bonded to the surface. A bond here is a distance within about 0.4 Å of the sum of two covalent radii.", "scale": "The calculation gives only differences, so each functional is made to match one measured line of each element, which no shift depends on: Hf 4f7/2 at 14.2 eV from the Fermi level in hafnium (as given by the X-Ray Data Booklet), with HSE06 made to match r²SCAN on HfCl4 gas instead; I 3d5/2 at 627.56 eV in HI gas (as given by Beach, 1985); Si 2p3/2 at 107.1 eV in SiH4 gas (our estimate from the 107.3 eV that Ozaki et al., 2016 give for Si 2p, which we take for the doublet's centre); O 1s at 539.9 eV in H2O gas (as given by Ozaki et al., 2016). ", "known_errors": "Our lab check was on OH, water and small molecules on oxides, half of them on TiO₂. r²SCAN missed 14 measured shifts between two lines of one element in one sample by 0.30 eV on average, or 11% of their mean size (HSE06 by 0.31 eV and PBEsol by 0.29 eV), and by 1.1 at most, and had the right sign in 14 of the 14 of 0.2 eV or more. It missed 4 distances between lines of unlike elements by 0.34 eV on average, or 0.16% (HSE06 by 0.26 eV and PBEsol by 0.53 eV), and by 0.5 at most. That met our own marks. It had no case like this one, with such a species on this sort of substrate, so these values' errors may be larger. A transition metal's own line in a compound is less sure: r²SCAN missed 6 measured shifts of Ti, Cr, Fe and Co between gases by 0.45 eV on average, or 18% (HSE06 by 0.30 eV). The scale of Hf is set in a metallic crystal, and carries over to other materials less well. On such scales r²SCAN's binding energies of gases were off from measurements by -0.1 to +0.1 eV for Sn, -1.2 to -0.3 eV for Ti, -1.1 to -0.3 eV for Cr, +0.3 to +0.4 eV for Fe and +0.2 to +0.9 eV for Co (at most 0.3%), and no other element was tested. A distance between such a line and another element's has that error too, and shifts between like compounds should be surer. On the molecules by which we chose the PAW files, r²SCAN's shifts differed on average from those of all-electron PySCF, whose whole core relaxes, by 0.04 eV for Hf (2%; 3 molecules; 0.25 eV in the final-state part alone), 0.05 eV for I (1%; 3 molecules; 0.32 eV in the final-state part alone), 0.18 eV for Si (7%; 6 molecules; 0.11 eV in the final-state part alone) and 0.03 eV for O (2%; 8 molecules; 0.05 eV in the final-state part alone). In tests on a few insulators and semiconductors, a line moved by 0.03 eV on average and 0.16 at most with the holes twice as far apart, at the same coverage (21 holes, in PBEsol); by 0.03 eV on average and 0.10 at most with a thicker slab (9 holes, in PBEsol); by 0.01 eV on average and 0.08 at most with a finer k-mesh (15 holes, in PBEsol); by 0.03 eV on average and 0.13 at most with a cutoff of 600 eV and exact projectors (9 holes, in r²SCAN). Between our thin slabs of one compound, the distance of the substrate's own lines from each other varies by up to about 0.4 eV (0.7 in SrTiO₃). No shift of a surface species from a free molecule was checked against measurements, and such a one also has the error of the face's vacuum level. The lines are for this coverage, and include the field of the species in the other cells. In three PBEsol tests outside metals, a quarter of the coverage moved a line by 0.14 to 0.37 eV, or 14 to 27% of the species' change to the vacuum level. A line also depends on its structure: bonds 0.02 Å shorter moved one molecule's Hf 4f by 0.22 eV.", "substrate": {"about": "Its own lines are of a hole on one atom near the clean slab's middle, which is only 5 Å under its outermost atoms, moved by their initial-state shifts to the mean of that element's atoms there.", "binding_energy_eV": {"Si 2p3/2": {"r²SCAN": 108.81, "HSE06": 108.85, "PBEsol": 108.57}, "O 1s": {"r²SCAN": 538.17, "HSE06": 538.16, "PBEsol": 538.18}}, "standard_deviation_of_those_atoms'_levels_in_r²SCAN_eV": {"Si": 0.18, "O": 0.16}, "electronic_permittivity_in_the_slab's_middle_in_r²SCAN": 2.3, "change_of_the_vacuum_level_from_the_clean_face's_in_r²SCAN_eV": 0.25}, "lines": [{"line": "Hf 4f7/2", "atom": "Hf1", "which_is": "Hf in HfI4, bonded to 4 I, and to O of the surface", "atoms_like_it_with_itself": 1, "bond_lengths_ang": {"I": [2.71, 2.71, 2.72, 3.1], "surface O": [1.94]}, "height_over_the_clean_face's_outermost_heavy_atom_ang": 1.7, "binding_energy_eV": {"r²SCAN": 22.72, "HSE06": 22.77, "PBEsol": 22.35}, "shifts": [{"from": "free HfI4's Hf bonded to 4 I", "eV": {"r²SCAN": -0.58, "HSE06": -0.56, "PBEsol": -0.6}, "initial-state_part_in_r²SCAN_eV": -0.18, "final-state_part_in_r²SCAN_eV": -0.4}], "in_r²SCAN": {"bader_charge_without_and_with_the_hole_e": [2.13, 1.95], "species'_gain_of_bader_electrons_with_the_hole": 0.24, "correction_for_the_hole's_images_already_included_eV": 2.5}}, {"line": "I 3d5/2", "atom": "I2", "which_is": "I in HfI4, bonded to Hf, and to Si of the surface", "atoms_like_it_with_itself": 1, "bond_lengths_ang": {"Hf": [3.1], "surface Si": [2.5]}, "height_over_the_clean_face's_outermost_heavy_atom_ang": 0.7, "binding_energy_eV": {"r²SCAN": 626.23, "HSE06": 626.29, "PBEsol": 626.2}, "shifts": [{"from": "free HfI4's I bonded to Hf", "eV": {"r²SCAN": -0.07, "HSE06": -0.05, "PBEsol": -0.12}, "initial-state_part_in_r²SCAN_eV": 0.5, "final-state_part_in_r²SCAN_eV": -0.57}], "in_r²SCAN": {"bader_charge_without_and_with_the_hole_e": [-0.53, 0.08], "species'_gain_of_bader_electrons_with_the_hole": 0.23, "correction_for_the_hole's_images_already_included_eV": 2.4}}, {"line": "I 3d5/2", "atom": "I3", "which_is": "I in HfI4, bonded to Hf", "atoms_like_it_with_itself": 3, "bond_lengths_ang": {"Hf": [2.71]}, "height_over_the_clean_face's_outermost_heavy_atom_ang": 2.4, "binding_energy_eV": {"r²SCAN": 625.3, "HSE06": 625.36, "PBEsol": 625.34}, "shifts": [{"from": "free HfI4's I bonded to Hf", "eV": {"r²SCAN": -1.0, "HSE06": -0.99, "PBEsol": -0.98}, "initial-state_part_in_r²SCAN_eV": -0.43, "final-state_part_in_r²SCAN_eV": -0.57}], "in_r²SCAN": {"bader_charge_without_and_with_the_hole_e": [-0.5, 0.14], "species'_gain_of_bader_electrons_with_the_hole": 0.13, "range_of_the_like_atoms'_initial-state_shifts_from_this_one_eV": [-0.05, 0.16], "correction_for_the_hole's_images_already_included_eV": 2.52}}, {"line": "Si 2p3/2", "atom": "Si4", "which_is": "surface Si bonded to 3 O, and to I of the species", "atoms_like_it_with_itself": 1, "bond_lengths_ang": {"O": [1.63, 1.63, 1.65], "species I": [2.5]}, "height_over_the_clean_face's_outermost_heavy_atom_ang": -1.6, "binding_energy_eV": {"r²SCAN": 109.16, "HSE06": 109.26, "PBEsol": 108.9}, "shifts": [{"from": "the substrate's own line", "eV": {"r²SCAN": 0.35, "HSE06": 0.41, "PBEsol": 0.33}, "initial-state_part_in_r²SCAN_eV": 1.0, "final-state_part_in_r²SCAN_eV": -0.65}], "in_r²SCAN": {"bader_charge_without_and_with_the_hole_e": [3.03, 2.74], "correction_for_the_hole's_images_already_included_eV": 2.32}}, {"line": "O 1s", "atom": "O5", "which_is": "surface O bonded to Si, and to Hf of the species", "atoms_like_it_with_itself": 1, "bond_lengths_ang": {"Si": [1.63], "species Hf": [1.94]}, "height_over_the_clean_face's_outermost_heavy_atom_ang": -0.2, "binding_energy_eV": {"r²SCAN": 537.11, "HSE06": 537.11, "PBEsol": 537.15}, "shifts": [{"from": "the substrate's own line", "eV": {"r²SCAN": -1.06, "HSE06": -1.05, "PBEsol": -1.02}, "initial-state_part_in_r²SCAN_eV": 0.0, "final-state_part_in_r²SCAN_eV": -1.06}], "in_r²SCAN": {"bader_charge_without_and_with_the_hole_e": [-1.42, -0.85], "correction_for_the_hole's_images_already_included_eV": 2.4}}], "agreement_of_the_functionals": {"shifts_whose_sign_they_agree_on": 4, "shifts_whose_sign_they_disagree_on": 0, "other_shifts_within_0.1_eV_of_zero_in_one_or_more": 1, "their_mean_span": "0.05 eV, or 8% of the shifts' mean size"}, "clean_face's_top_atoms'_binding_energies_in_r²SCAN_eV": ["O bonded to H and Si, 0.3 Å deep: 538.64", "Si bonded to 4 O, 1.1 Å deep: 109.34", "O bonded to 2 Si, 1.6 Å deep: 537.91"], "structure": {"about": "In Å, with z along the outward normal. The atoms with lines are numbered, and the rest of the species and the slab's nearest atoms follow.", "cell_ang": [[12.048, 0.0, 0.0], [-0.184, 12.041, 0.0], [0.0, 0.0, 23.0]], "atoms": ["Hf1 0.00 0.00 0.00", "I2 2.29 -1.78 -1.09", "I3 -2.13 1.53 0.67", "Si4 1.15 -1.97 -3.31", "O5 -0.04 0.27 -1.92", "I -1.04 -2.36 0.86", "I 1.98 1.38 1.27", "O 1.61 -0.64 -4.14", "O 2.05 -3.21 -3.84", "Si -1.22 0.87 -2.87", "O -0.46 -2.26 -3.13", "O -1.06 2.46 -2.46", "O -2.31 -0.43 -2.78", "O -1.30 1.04 -4.47", "H 3.09 2.68 -1.15", "O -0.06 -3.62 -5.56", "Si 3.26 -3.58 -4.89", "O -0.41 -1.04 -5.82", "Si 1.95 0.09 -5.58", "Si -2.13 -1.98 -3.31", "Si -1.11 -2.47 -5.96", "O 4.15 -2.25 -5.16"]}, "run_times": ["the ground state of a slab in VASP, in PBEsol and then r²SCAN and then HSE06, with its answer to a field (100 atoms): 1,008 s on 16 vCPUs (AMD EPYC).", "a core hole of a slab in VASP, in PBEsol and then r²SCAN and then HSE06, 5 runs (100 atoms): 554 to 1,048 s each on 16 vCPUs (AMD EPYC, Intel Xeon)."]}